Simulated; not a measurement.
{"formula": "Ba2MnSbSe5", "space_group": "Cmc2_1", "property": "Mössbauer parameters", "of": {"nucleus": "121Sb"}, "method": {"name": "r²SCAN+rVV10", "program": "dft", "known_error": "In our tests its isomer shifts missed 16 measured ones by 0.5 mm/s on average, and its quadrupole couplings missed 83 measured ones of various elements, three of them Sb's, by 10% in the median."}, "notes": ["The parameters are for atoms at rest. Velocities are for the γ ray of 37.13 keV. The coupling is eQVzz, for the ground level's tabulated quadrupole moment Q of −543 mb (Stone, IAEA, INDC(NDS)-0833, 2021).", "The hyperfine field rests on the calculated magnetic order, leaves out its orbital and dipolar parts, and isn't given as a value. At Sb in Pd₂MnSb it was 15% too large (Phys. Rev. C 13, OSTI 7362589).", "The isomer shift is against InSb, from the density at the nucleus by a straight line that is fitted to the measured shifts of 16 sites. In our tests that line put InSb itself at +0.47 mm/s, and not at zero. How well it ranks similar crystals hasn't been tested.", "Spin–orbit coupling is left out, which can move the gradients at and beside Sb. In our tests it moved some heavy elements' by next to nothing, and Bi's in Bi₂Se₃ by over half.", "The gradients are those of the magnetic state, whose order, uneven filling of the orbitals or slight distortion can give a site a gradient or an asymmetry that the structure's symmetry forbids.", "The remaining notes are on the crystal's structure and ground state.", "Without a U, r²SCAN+rVV10 can turn an insulating sulfide or selenide with moments into a metal, as r²SCAN did GaV₄S₈ in our tests, though most such metals had no gap in HSE06 either.", "r²SCAN+rVV10 can give a metal moments that are too large, or that the real one lacks, and can choose the wrong order."], "values": {"sites": {"Sb": {"isomer_shift_mm_per_s": -6.79, "quadrupole_coupling_mm_per_s": 6.15, "Vzz_1e21_V_per_m2": -14.0, "asymmetry": 0.14, "Vzz_axis": "towards a neighbouring Se", "contact_hyperfine_field_T": null}}}, "structure": {"cell": {"a": 4.326, "b": 18.54, "c": 13.016}, "sites": [["Ba", "4a", 0, 0.1146, 0], ["Ba", "4a", 0, 0.1293, 0.3651], ["Mn", "4a", 0, 0.4487, 0.2653], ["Sb", "4a", 0, 0.2052, 0.662], ["Se", "4a", 0, 0.0259, 0.6822], ["Se", "4a", 0, 0.2902, 0.0201], ["Se", "4a", 0, 0.3168, 0.3154], ["Se", "4a", 0, 0.3451, 0.6808], ["Se", "4a", 0, 0.4928, 0.9304]], "relaxed_in": "r²SCAN+rVV10", "starting_structure": "a calculated one from the Alexandria database"}, "ground_state": {"method": "r²SCAN+rVV10", "program": "dft", "energy_above_hull_meV_per_atom": 52, "magnetic_order": "ferromagnetic"}, "notes_on_the_results": {"notes": ["At Sb the calculation gives a contact hyperfine field of −61.7 T, counted as positive along the crystal's net spin moment.", "By Löwdin's projections, Sb's valence shell holds 1.88 s and 2.41 p electrons, of which the p orbital along the axis of Vzz holds 0.85 electrons, and the two across it 0.78 each on average. These counts move charge from anions to cations, so they compare only between sites with like neighbours, and to about 0.03 electron. In our tests an imbalance of under 0.2 electron followed the gradient poorly. In a few test crystals an s electron was worth about −19 mm/s of shift, and a p electron +1."]}, "run_times": {"this_property": ["r²SCAN+rVV10 single point with electric field gradients, 2 runs (18 atoms, spin-polarised): 3.6 min (180 k-points) and 5.9 min (432 k-points) on 16 vCPUs (AMD EPYC).", "r²SCAN+rVV10 single point (18 atoms, 320 k-points, spin-polarised): 7.6 min on 16 vCPUs (AMD EPYC).", "Together these used 4.6 vCPU-hours."]}}